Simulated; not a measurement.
{"step": "CH2C(O)CHCC* → CH2CCHCC* + O*", "face": "ScSi(010)", "about": "Part of a network of reactions for the thermal atomic layer deposition of ScSi on itself. The slab was cut from the crystal at rev-vdW-DF2's lattice (a = 3.975, b = 9.870, c = 3.658 Å), and is 7.6 Å thick, with its lowest 50% of atoms held and Sc and Si outermost. In rev-vdW-DF2 it had the lowest surface energy of 26 endings of 9 low-index faces that aren't polar, each in its smallest cell, at chemical potentials midway between those of the film's equilibria with its two neighbouring solids. In rev-vdW-DF2's tests of this slab with Cl, CO and an adatom, a finer k-mesh than the energies' moved an energy of adsorption by up to 0.01 eV (0.6%), a wider cell (where the site was the same) by 0.007 eV (0.3%), and more held layers by 0.02 eV (1.1%), where the percentages are of those energies' mean size. Its low work function can bring the program's warning of density in the vacuum, but 7.5 Å more vacuum moved the energies of HN(CH₃)₂, CH₃ and Br by at most 0.001 eV (0.1% of their binding).", "method": "Plane-wave PAW DFT in our DFT code. rev-vdW-DF2 made the structures and vibrations, from starts that learned potentials proposed, and r²SCAN+rVV10, optB88-vdW and RPBE are single points on those structures. optB88-vdW is close kin to rev-vdW-DF2, so their agreement shows little, and RPBE has no dispersion, so it binds large fragments too weakly. A star marks what is adsorbed. Each fragment is alone in its cell on a clean face, where a film that grows is crowded and rough. Energies are electronic, with no zero-point energy unless they say so. The slab is Sc32Si32, with its lowest 32 atoms held, in a cell of 1.16 nm² by 25 Å, with a dipole correction. Its k-mesh is 2×2 shifted for structures and 3×3 for energies, which are extrapolated from a Gaussian smearing of 0.2 eV. Each energy had a search for lower electronic states. rev-vdW-DF2's also tested for a magnet, and the other methods have spin only where it found one. Wavenumbers are with the slab held still, so by the reduced mass the stretch of a bond to one of its atoms is too low, by up to about half where that atom is much the lighter. Reactants and products are each at their lowest found, and apart, from runs that aren't among those timed here. Atoms count as bonded within 1.22 times the sum of their covalent radii plus 0.1 Å, and hollows of different stacking aren't told apart.", "search": "The learned potential PET-MAD began 18 scans and 40 guesses with the bonds half made, and refined the lowest, which it also tried at 24 other places. Another learned potential climbed from 32 copies of the lowest tops. DFT tried 3 of the lowest paths, and a lower one may exist. Moves between sites and conformers are taken to be faster than the step. One calculator jumped between all these structures, which is the likely cause of any warning on its trajectory's energy.", "known_errors": ["Against 15 barriers of small molecules on Ru, Rh, Ir and NiAl, derived from measurements (three are those of functionals that match molecular beams, one of them RPBE), the mean absolute error was 0.41 eV (46% of the mean size) in rev-vdW-DF2, 0.50 (55%) in r²SCAN+rVV10, 0.35 (39%) in optB88-vdW and 0.16 (18%) in RPBE. On average rev-vdW-DF2 put the 7 from the gas 0.56 eV (77%) too low, the 5 splittings on the surface 0.29 eV (31%) too low and the 3 recombinations 0.28 eV (22%) too high. In rev-vdW-DF2, 29 differences between them of over 0.2 eV (0.87 on average) were 58% off, and 86% had the right sign. So rev-vdW-DF2 missed our pass mark (0.2 eV and 25%, with differences under 50% off and 85% right in sign). RPBE met it. Trends between faces are barely tested. No measured case had a halogen, a precursor or a large ligand, or was on Mo or a silicide.", "A random 162 steps were searched again on PET-MAD alone, about three times as hard and from another seed. In rev-vdW-DF2 its top was over 0.1 eV lower (about 14% of a typical barrier) in 24, and that much higher in 11. Only 10 of the lower ones were converged saddles that lead to the products, and those were at most 0.5 eV lower.", "As a test of the program alone, VASP made r²SCAN+rVV10 single points on the same structures for 1099 steps of smaller fragments without spin. Its barriers differed from our DFT code's by a mean 0.004 eV (0.6% of their mean size), and by at most 0.03."], "outcome": "The top is a saddle that was converged on DFT's forces, with a negative curvature along its mode. DFT relaxations from its two sides gave the structures before and after it. Those could stop at 0.05 eV/Å, so either may be a shelf and no true minimum.", "top_above_the_reactants_eV": {"rev-vdW-DF2": 1.35, "r²SCAN+rVV10": 1.44, "optB88-vdW": 1.39, "RPBE": 1.56, "range": "0.21 eV, 15% of their mean size (0.09 eV without RPBE)"}, "reaction_energy_eV": {"rev-vdW-DF2": 0.0, "r²SCAN+rVV10": 0.09, "optB88-vdW": -0.08, "RPBE": -0.1, "range": "0.19 eV, of values near zero (0.17 eV without RPBE)", "signs": "differ"}, "rates": {"about": "By transition-state theory, at kT/h over the highest in free energy of the top and the two sides, with no tunnelling, diffusion or count of equivalent paths. Where two fragments meet, a constant is per site, and is to be multiplied by both coverages. The adsorbate's atoms vibrate harmonically on a rigid slab, with imaginary modes and those under 50 cm⁻¹ raised to that, which understates the entropy of what is loosely bound.", "°C": [200, 300, 400], "forward": {"rev-vdW-DF2_zero_point_change_to_the_top_eV": -0.1, "rev-vdW-DF2_prefactor_over_the_top_at_300_°C_per_s": "8.9e+12", "log10_rate_constant_per_s": {"rev-vdW-DF2": [-0.5, 1.9, 3.6], "r²SCAN+rVV10": [-1.4, 1.2, 3.0], "optB88-vdW": [-0.9, 1.6, 3.3], "RPBE": [-2.7, 0.1, 2.1], "range": [2.2, 1.8, 1.5], "range_without_RPBE": [0.9, 0.7, 0.6]}}, "backward": {"rev-vdW-DF2_zero_point_change_to_the_top_eV": -0.04, "rev-vdW-DF2_prefactor_over_the_top_at_300_°C_per_s": "2.4e+12", "log10_rate_constant_per_s": {"rev-vdW-DF2": [-1.5, 0.9, 2.7], "r²SCAN+rVV10": [-1.6, 0.9, 2.6], "optB88-vdW": [-2.9, -0.2, 1.7], "RPBE": [-4.8, -1.8, 0.3], "range": [3.3, 2.7, 2.4], "range_without_RPBE": [1.4, 1.1, 1.0]}}}, "in_rev-vdW-DF2": {"apart": {"CH2C(O)CHCC*": "C to 2 Sc and 1 Si; C to 2 Sc; C to 1 Sc (×2); O to 2 Sc", "CH2CCHCC*": "C to 2 Sc and 1 Si; C to 2 Sc (×2); C to 1 Sc (×2)", "O*": "O to 2 Sc"}, "along_the_path": {"before": {"eV_against_the_top_on_the_structures_mesh": -1.34, "parting_C5–O9_Å": 1.35, "bonded": "C to 2 Sc and 1 Si; C to 2 Sc; C to 1 Sc (×2); O to 2 Sc"}, "top": {"eV_against_the_top_on_the_structures_mesh": 0.0, "parting_C5–O9_Å": 1.8, "bonded": "C to 2 Sc and 1 Si (×2); C to 1 Sc (×2); C to 1 Sc and 1 Si; O to 2 Sc"}, "after": {"eV_against_the_top_on_the_structures_mesh": -0.78, "parting_C5–O9_Å": 2.79, "bonded": "C to 2 Sc and 1 Si (×3); C to 2 Sc; C to 1 Sc; O to 2 Sc"}}, "at_the_top": {"bonds_to_the_slab_Å": {"C1–Si(s)": [1.93], "C1–Sc(s)": [2.17, 2.46], "C2–Si(s)": [2.14], "C2–Sc(s)": [2.36, 2.38], "C3–Sc(s)": [2.33], "C5–Si(s)": [2.06], "C5–Sc(s)": [2.8], "C6–Sc(s)": [2.31], "O9–Sc(s)": [2.01, 2.08]}, "own_bonds_Å": {"C1–C2": 1.42, "C2–C3": 1.44, "C3–H4": 1.1, "C3–C5": 1.47, "C5–C6": 1.46, "C6–H7": 1.1, "C6–H8": 1.1}, "bader_charge_e": -4.02, "bader_charges_e": {"C1": -1.27, "C2": -0.67, "C3": -0.24, "H4": 0.02, "C5": -0.38, "C6": -0.36, "H7": -0.0, "H8": -0.03, "O9": -1.08}, "work_function_eV": {"clean": 2.93, "with_it": 3.76}, "d_band_centre_of_the_bonded_atoms_when_clean_eV": 1.38, "largest_move_of_a_slab_atom_Å": 0.39, "wavenumbers_cm-1": "417i 134 149 261 291 308 344 366 383 431 432 448 531 549 604 630 783 909 1017 1067 1156 1223 1277 1386 2934 2935 2995", "structure_Å": "C1 0.00 0.00 1.11; C2 1.34 0.47 1.20; C3 1.74 1.72 1.79; H4 1.31 2.00 2.76; C5 2.96 2.43 1.38; C6 3.24 3.69 2.06; H7 2.74 3.79 3.03; H8 4.31 3.94 2.15; O9 4.34 1.26 1.49; Si(s) 0.70 -0.41 -0.64; Sc(s) 0.23 2.22 0.08; Sc(s) -1.90 -0.36 0.14; Sc(s) 3.44 -0.19 0.29; Si(s) 2.99 2.37 -0.68; Sc(s) 2.80 4.96 0.18; Sc(s) 5.60 2.16 0.20"}}, "run_times": ["a search for a fragment's poses with the learned potential PET-MAD (73 atoms): 562 s on 16 vCPUs (AMD EPYC).", "a search for a step's saddles with the learned potential PET-MAD (73 atoms): 781 s on 16 vCPUs (AMD EPYC).", "rev-vdW-DF2 search for a saddle and its ends in our DFT code, with the learned potential PET-MAD choosing the steps (73 atoms): 620 s on 16 vCPUs (AMD EPYC).", "rev-vdW-DF2 relaxation of a slab in our DFT code (64 atoms): 66 s on 16 vCPUs (Intel Xeon).", "rev-vdW-DF2 single point on a slab in our DFT code, with a search for lower electronic states, 3 runs (64 to 73 atoms): 26 to 350 s each on 16 vCPUs (AMD EPYC, Intel Xeon).", "r²SCAN+rVV10 single point on a slab in our DFT code, with a search for lower electronic states, 2 runs (64 to 73 atoms): 99 to 132 s each on 16 vCPUs (AMD EPYC).", "optB88-vdW single point on a slab in our DFT code, with a search for lower electronic states, 2 runs (64 to 73 atoms): 34 to 68 s each on 16 vCPUs (AMD EPYC).", "RPBE single point on a slab in our DFT code, with a search for lower electronic states, 2 runs (64 to 73 atoms): 46 to 48 s each on 16 vCPUs (AMD EPYC, Intel Xeon).", "searches for saddles and their ends with a learned potential, and not DFT (73 atoms): 28 s on one shared H100.", "rev-vdW-DF2 force constants of an adsorbate by finite differences in our DFT code, 2 runs (73 atoms): 366 to 567 s each on 16 vCPUs (Intel Xeon)."]}